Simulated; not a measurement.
{"formula": "Li3MnPdO6", "space_group": "C2", "property": "relaxed structure and formation energy", "method": {"name": "r²SCAN", "program": "dft", "known_error": "On oxides and halides in our tests, it missed measured formation enthalpies by 0.07 eV per atom and volumes by 1% on average. Its competing phases and elements may have used any of our builds. Put on one zero, their energies agreed within 0.13 meV per atom in nine of ten, but about one magnetic run in fifty ended in another state."}, "notes": ["A learned potential took the relaxation's first steps, and DFT finished it. No distortion of lower symmetry was looked for, except any that an order of spins or orbitals brings, so the crystal may be unstable against one.", "The hull is built from a list of measured and predicted phases of these elements, in the same method. Most of those were relaxed by a learned potential and then loosely by DFT, which in a few left the potential's cell as it was.", "In our tests the cohesive energies of 22 transition metals missed by 0.4 eV per atom on average, and a compound carries its elements' errors in proportion.", "The states at the Fermi level are averaged over about 0.1 eV.", "A label such as Li1 counts that element's sites, in the structure's order.", "Our list of phases has no other structure of this formula, so none was compared.", "Without a U, r²SCAN can turn an insulating oxide or halide with moments into a metal.", "r²SCAN can give a metal moments that are too large, or that the real one lacks, and can choose the wrong order."], "structure": {"cell": {"a": 4.924, "b": 8.829, "c": 5.021, "beta": 107.67}, "sites": [["Li", "2a", 0, 0, 0], ["Li", "2a", 0, 0.3224, 0], ["Li", "2b", 0, 0.1598, 0.5], ["Mn", "2b", 0, 0.4983, 0.5], ["Pd", "2b", 0, 0.8221, 0.5], ["O", "4c", 0.2232, 0.6524, 0.7201], ["O", "4c", 0.233, 0.348, 0.7221], ["O", "4c", 0.2474, 0.4799, 0.2788]], "relaxed_in": "r²SCAN", "before_relaxation": {"source": "a calculated one from the Open Quantum Materials Database", "space_group": "C2", "cell": {"a": 4.969, "b": 8.792, "c": 4.98, "beta": 108.58}, "sites": [["Li", "2a", 0, 0, 0], ["Li", "2a", 0, 0.3166, 0], ["Li", "2b", 0, 0.1603, 0.5], ["Mn", "2b", 0, 0.4969, 0.5], ["Pd", "2b", 0, 0.8225, 0.5], ["O", "4c", 0.2334, 0.6531, 0.7277], ["O", "4c", 0.2363, 0.3437, 0.7287], ["O", "4c", 0.2457, 0.4824, 0.2711]]}}, "values": {"formation_energy_eV_per_atom": -1.583, "energy_above_hull_meV_per_atom": 113, "cohesive_energy_eV_per_atom": 4.23, "band_gap_eV": 0.0, "states_at_fermi_level_per_eV_per_atom": 0.34, "unenhanced_sommerfeld_coefficient_mJ_per_K2_per_mol_of_atoms": 0.79, "density_g_per_cm3": 4.44, "volume_Å3_per_atom": 9.45, "magnetic_order": "ferromagnetic", "kind_of_order_is_decided_in_this_method": true, "net_moment_μB_per_formula_unit": 2.0, "dimensions_of_bonding": 3, "is_polar": true, "nearest_neighbours_Å": {"Mn–O": 1.88, "Pd–O": 1.97, "Li–O": 2.0}, "neighbours": {"Li1 and Li2": "6 O at 2.07 to 2.22 Å [LiO₆ octahedron, angles 79 to 101°]", "Li3": "6 O (2 at 2.00, 2 at 2.11 and 2 at 2.13 Å) [LiO₆ octahedron, angles 78 to 100°]", "Mn": "6 O (4 at 1.88 and 2 at 1.89 Å) [MnO₆ octahedron, angles 84 to 95°]", "Pd": "6 O (2 at 1.97 and 4 at 1.98 Å) [PdO₆ octahedron, angles 80 to 97°]", "O1, O2 and O3": "1 Mn at 1.88 to 1.89 Å, 1 Pd at 1.97 to 1.98 Å and 3 Li at 2.00 to 2.22 Å"}, "shortest_distances_of_other_pairs_Å": {"Li–Mn": 2.84, "Li–Li": 2.85, "Li–Pd": 2.85, "Mn–Pd": 2.86}, "lowest_mixture_of_other_formulas": [{"formula": "Li2MnO3", "space_group": "C2/m", "share_of_atoms": 0.545, "formation_energy_eV_per_atom": -2.255, "structure_is_from": "the Materials Project"}, {"formula": "Li4Pd5O12", "space_group": "C2/c", "share_of_atoms": 0.318, "formation_energy_eV_per_atom": -1.047, "structure_is_from": "our own calculations"}, {"formula": "Li2PdO3", "space_group": "C2/m", "share_of_atoms": 0.091, "formation_energy_eV_per_atom": -1.443, "structure_is_from": "the Materials Project"}, {"formula": "O2", "space_group": "C2/m", "share_of_atoms": 0.045, "formation_energy_eV_per_atom": -0.028, "structure_is_from": "the Materials Project"}], "energy_above_that_mixture_meV_per_atom": 113}, "notes_on_the_results": {"notes": ["Through their 6 O, Li1 and Li2 each share edges with 5 Li, 2 Mn and 2 Pd, and corners with 2 Li (Li–O–Li 169 to 170°), 2 Mn and 2 Pd. Through its 6 O, Li3 shares edges with 4 Li, 3 Mn and 3 Pd, and corners with 4 Li (Li–O–Li 169 to 170°). Through its 6 O, Mn shares edges with 7 Li and 3 Pd, and corners with 4 Li. Through its 6 O, Pd shares edges with 7 Li and 3 Mn, and corners with 4 Li.", "The formation energy is relative to bcc Li, antiferromagnetic δ-Mn (lower in r²SCAN than its usual form), fcc Pd (ferromagnetic in r²SCAN, unlike the real metal; the moments lower that metal by about 10 meV per Pd atom) and O₂ molecules.", "Its Fermi level lies about 0.5 eV below a gap of about 1.7 eV, with 1 hole between them for every 11 atoms."]}, "run_times": {"relaxation_and_ground_state": ["The learned potential PET-OMat, first guess at the structure, which DFT may not use (11 atoms): 10 s on 4 vCPUs (AMD EPYC).", "r²SCAN single point, 2 runs (11 atoms): 27 s (288 k-points, light settings) and 46 s (100 k-points, spin-polarised) on 4 vCPUs (Intel Xeon).", "r²SCAN single point, 26 runs (spin-polarised): from 10 s (11 atoms, 288 k-points, light settings) to 6.2 min (44 atoms, 300 k-points) on 16 vCPUs (Intel Xeon), summing to 19 min.", "r²SCAN relaxation, 4 runs (spin-polarised): from 33 s (11 atoms, 360 k-points, 6 steps) to 5.3 min (44 atoms, 96 k-points, 6 steps) on 16 vCPUs (Intel Xeon), summing to 7.3 min.", "r²SCAN single point with band energies, 3 runs (11 atoms, 1,200 k-points, spin-polarised): from 40 s (bands at 78 k-points) to 76 s (bands at 631 k-points) on 16 vCPUs (Intel Xeon), summing to 2.9 min.", "Together these used 8.0 vCPU-hours."]}}